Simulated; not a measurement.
{"formula": "C16H16N2O", "space_group": "P-1", "property": "band gap", "method": {"name": "HSE06, without phonons or spin–orbit coupling, but for the values that name the coupling", "program": "dft", "known_error": ""}, "notes": ["HSE06's band edges were sought on its k-mesh, at points where the ground state's bands lie at or near their edges, and where its own levels pointed to a narrower gap. So a place that symmetry doesn't fix is usually taken from those bands, and is only rough.", "Coordinates of k are in the reciprocal axes of the conventional cell."], "structure": {"cell": {"a": 8.26, "b": 8.521, "c": 9.87, "alpha": 88.21, "beta": 72.92, "gamma": 65.44}, "sites": [["C", "2i", 0.0158, 0.2393, 0.4758], ["C", "2i", 0.0785, 0.1118, 0.8237], ["C", "2i", 0.0823, 0.1385, 0.5792], ["C", "2i", 0.1267, 0.201, 0.334], ["C", "2i", 0.1446, 0.3782, 0.7825], ["C", "2i", 0.1626, 0.2306, 0.8532], ["C", "2i", 0.2137, 0.7092, 0.2284], ["C", "2i", 0.2229, 0.4846, 0.8115], ["C", "2i", 0.2613, 0.9961, 0.5373], ["C", "2i", 0.258, 0.1924, 0.9543], ["C", "2i", 0.3033, 0.0629, 0.2927], ["C", "2i", 0.321, 0.4439, 0.9098], ["C", "2i", 0.3224, 0.8822, 0.6411], ["C", "2i", 0.3388, 0.2973, 0.9814], ["C", "2i", 0.369, 0.9606, 0.3938], ["C", "2i", 0.4844, 0.709, 0.5976], ["H", "2i", 0.0176, 0.899, 0.0771], ["H", "2i", 0.0697, 0.4103, 0.7046], ["H", "2i", 0.076, 0.2803, 0.2544], ["H", "2i", 0.1211, 0.6517, 0.4932], ["H", "2i", 0.2073, 0.6007, 0.758], ["H", "2i", 0.229, 0.5749, 0.2223], ["H", "2i", 0.2896, 0.7226, 0.2975], ["H", "2i", 0.2761, 0.7366, 0.1222], ["H", "2i", 0.2702, 0.0778, 0.0093], ["H", "2i", 0.3906, 0.0338, 0.1827], ["H", "2i", 0.381, 0.5288, 0.9302], ["H", "2i", 0.3857, 0.276, 0.4483], ["H", "2i", 0.4163, 0.2644, 0.058], ["H", "2i", 0.4695, 0.6374, 0.5156], ["H", "2i", 0.5056, 0.8517, 0.3609], ["H", "2i", 0.4951, 0.6359, 0.6894], ["O", "2i", 0.2686, 0.8408, 0.8802], ["N", "2i", 0.0207, 0.8354, 0.2796], ["N", "2i", 0.2309, 0.9318, 0.7774]], "relaxed_in": "r²SCAN+rVV10", "starting_structure": "a measured one from the Crystallography Open Database"}, "values": {"band_gap_eV": 2.99, "gap_type": "indirect", "valence_top_at": "zone-boundary point k = (0, 0.5, 0)", "conduction_bottom_at": "near k = (0.33, 0.4, 0.58)", "least_direct_gap_eV": 3.08, "least_direct_gap_at": "near k = (0.31, 0.35, 0.1)", "band_gap_with_spin_orbit_eV": 2.99}, "ground_state": {"method": "r²SCAN+rVV10", "program": "dft", "energy_above_hull_meV_per_atom": 214, "band_gap_eV": 2.26, "magnetic_order": "none"}, "notes_on_the_results": {"notes": ["Spin–orbit coupling doesn't change the gap in r²SCAN on this structure, and so is taken not to change HSE06's.", "The remaining notes are on the crystal's structure and ground state.", "Its volume ends 6% smaller than in the measured structure from which it began. The calculation leaves out thermal and zero-point expansion."]}, "run_times": {"this_property": ["HSE06 single point with band energies (70 atoms, 18 k-points, bands at 8 k-points): 52 s on 32 vCPUs (Intel Xeon).", "r²SCAN single point, 2 runs (70 atoms): 15 s (18 k-points) and 35 s (80 k-points) on 16 vCPUs (Intel Xeon).", "r²SCAN single point with band energies, 3 runs (70 atoms, 18 k-points): from 24 s (bands at 15 k-points) to 45 s (bands at 97 k-points) on 16 vCPUs (Intel Xeon), summing to 1.7 min.", "r²SCAN+SOC single point with band energies (70 atoms, 18 k-points, with a search for the band edges over many further k-points): 20 s on 16 vCPUs (AMD EPYC).", "Together these used 74 vCPU-minutes.", "Of these, the runs added for a study of the band edges with spin–orbit coupling (methods run: r²SCAN, r²SCAN+SOC) used 46 vCPU-minutes.", "A calculation may also rest on runs that weren't added for it."]}}